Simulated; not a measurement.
{"formula": "CoZn", "space_group": "P4/mmm", "property": "optical response and colour of a metal", "method": {"name": "r²SCAN", "program": "dft", "known_error": "In our tests on 21 metals, its reflectance near 633 nm missed the measured one by 4 percentage points in the median, but by 19 to 28 in copper, TiN and AuAl₂, and in an earlier test by 38 in VN."}, "notes": ["The spectrum is that of independent particles, without local fields or spin–orbit coupling. The free electrons' damping isn't calculated, but taken as 0.1 eV. The transitions between bands are smeared by 0.1 eV, and their lifetimes, which would smooth peaks and dips, are left out.", "A reflectance is a flat surface's at normal incidence, and the colour is that of its mirror reflection in daylight. They and ε are means over polarisations. The film is free-standing and has that mean ε, and the sunlight is AM1.5G. The sphere is far smaller than the wavelength, and a value for a range is a mean over photon energy. The dip is the lowest clear local minimum from 390 to 750 nm, and its place is only rough.", "These are the figures of the magnetic order that is given, and can change much with that order. The plasma energy and colour can be far off if the moments are false.", "The lowest plasmon is taken as the first energy at which ε₁ rises through zero with an ε₂ under 2, or under 5 if that zero is sharp. The strongest peak of energy loss can lie far higher. Over 8 eV ε₁ often grazes zero, so the plasmon can be many eV wide, and another zero could have counted. Its energy hasn't been tested against measurement.", "The remaining notes are on the crystal's structure and ground state.", "r²SCAN puts the magnetic metals Cr, Fe and Co too low in energy beside many of their compounds, so one that has been made can seem unstable, most of all where that element is among its competing phases.", "r²SCAN can give a metal moments that are too large, or that the real one lacks, and can choose the wrong order."], "caution": "The crystal's structure or ground state is in some doubt; see the notes after the results.", "structure": {"cell": {"a": 2.513, "c": 3.815}, "sites": [["Co", "1a", 0, 0, 0], ["Zn", "1d", 0.5, 0.5, 0.5]], "relaxed_in": "r²SCAN", "starting_structure": "a calculated one from the Alexandria database"}, "values": {"unscreened_plasma_energy_of_free_electrons_eV": 3.78, "least_unscreened_plasma_energy_over_polarisations_eV": 3.41, "polarisation_of_plasmon_and_onset": "across c", "lowest_plasmon_eV": 15.05, "interband_onset_eV": null, "reflectance_percent": {"450 nm": 50, "550 nm": 51, "633 nm": 57, "650 nm": 59}, "permittivity_at_633_nm": {"ε1": -4.5, "ε2": 17}, "dip_in_reflectance": {"wavelength_nm": 420, "reflectance_percent": 49}, "interband_ε2": {"0.5 eV": 43, "0.75 eV": 47, "1 eV": 57, "1.25 eV": 48, "1.5 eV": 31, "2 eV": 16, "3 eV": 14, "5 eV": 10}, "plasmonic_quality_−ε1/ε2_at_633_nm": 0.26, "colour_CIELAB": {"L*": 77, "a*": 3, "b*": 2, "C*": 4}, "sunlight_absorbed_by_an_opaque_piece_percent": 40, "daylight_through_a_10_nm_film_percent": 27, "width_of_hyperbolic_range_eV": 0.0, "absorption_of_a_small_sphere_in_water_um2_per_um3": {"400 to 700 nm": 15, "700 to 1350 nm": 4.0}, "mean_interband_ε2_from_800_to_2500_nm": 47}, "ground_state": {"method": "r²SCAN", "program": "dft", "energy_above_hull_meV_per_atom": 71, "magnetic_order": "antiferromagnetic"}, "notes_on_the_results": {"notes": ["The free electrons' plasma energy is 3.78 eV (4.0 across c and 3.4 along c). The plasmon is given for light polarised across c, where the crystal conducts best. That polarisation's ε₁ first rises through zero at 0.62 eV, but with an ε₂ of 31 that is too damped to count as a plasmon. The lowest zero that is sharp, or has little loss, is the plasmon at 15.05 eV.", "Up to 8 eV, the mean ε₂ of the transitions between bands has local peaks of 57 at 1.0 eV and 11 at 5.2 eV. For light polarised across c, the ε₂ of the transitions between bands is already over 1 at 0.3 eV, the lowest energy that is looked at, so no onset is given. A clear window, in which it stays under 1 just above the plasmon, is looked for only where the plasmon lies under 5 eV.", "At 633 nm, by axis, ε is −0.07 + 17i across c and −13 + 18i along c. Depending on the polarisation, it reflects 51% across c and 69% along c, a contrast of 18 points.", "Between 0.5 and 5 eV, a small sphere of it in water absorbs with its most prominent peak at 4.64 eV, where its cross-section for each volume is 61 μm² per μm³ and ε is −1.3 + 7.3i. The sphere's plasmon needs ε₁ near −3.5 and a small ε₂.", "From 1.97 eV to 3.83 eV, ε₁ is negative for one polarisation and positive for another, and that is the widest of several such stretches. But to count as hyperbolic it has to be larger in size than ε₂ in both, and no such range is 0.05 eV wide. Within that stretch it comes nearest at 3.00 eV, where ε is 5.1 + 15i across c and −6.2 + 13i along c.", "The remaining notes are on the crystal's structure and ground state.", "Another structure of this formula, one from Alexandria in space group P4/nmm, lies 9 meV per atom below the crystal."]}, "run_times": {"this_property": ["r²SCAN single point with independent-particle optics (4 atoms, 4,800 k-points, 2,400-point k-mesh for the optics, 57 bands, k·p interpolation between the k-points, spin-polarised): 93 s on 4 vCPUs (Intel Xeon)."]}}